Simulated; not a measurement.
{"formula": "Sc4HfAg3", "space_group": "P4/mmm", "property": "orbital make-up of the electronic states", "method": {"name": "r²SCAN, with Löwdin's projections of the states", "program": "our DFT code", "known_error": "In our tests on 61 crystals, our DFT code and VASP agreed within 0.05 eV on a centre and 1 point on a share nine times in ten, but another choice of orbitals often changes a share by 10 to 60% of itself, and typically moves a centre by 0.1 eV, or by 0.3 for an early metal's d and 0.7 for a metal's p."}, "notes": ["Our DFT code projects the states on free atoms' orbitals, made orthogonal by Löwdin's method, and our own script averages over energy, so counts and shares are approximate.", "A shell's centre is the mean energy of the middle 80% of its filled states, over all its element's atoms, and its marks are the means around their 10% and 90% points. Its count includes its share of the bonds, so a formally empty shell has one too.", "Energies are from the Fermi level, and states are counted down to −12 eV, or −17 for Sc 3d and Hf 5d. A shell may have gaps between its marks, so its centre is a mean and needn't be a level. Weight in a distant band can pull a mark far out, and the centre too.", "Densities of states are of both spins, and are converged to about 5%, except beside narrow peaks and in dips. Those at the Fermi level are averaged over about 0.1 eV, so beside a steep edge they take in its tail.", "The rest of the states lies in shells that aren't named, such as most elements' outer s, or in no orbital, as between the atoms. Most metals' empty p shells aren't projected on, so their neighbours' counts and shares take in part of that weight.", "The d shell of Sc is wide enough to take in part of the neighbours' states, so its weight in the filled states and at the Fermi level can be too high.", "These states are calculated without spin–orbit coupling, which would split Hf 5d."], "values": {"filled_shells": {"Sc 3d": {"electrons_per_atom": 1.8, "centre_eV": -1.44, "lower_mark_eV": -4.9, "upper_mark_eV": -0.2}, "Hf 5d": {"electrons_per_atom": 3.2, "centre_eV": -1.0, "lower_mark_eV": -2.4, "upper_mark_eV": -0.2}, "Ag 4d": {"electrons_per_atom": 9.7, "centre_eV": -5.32, "lower_mark_eV": -5.8, "upper_mark_eV": -4.7}}, "states_at_the_fermi_level_per_eV_per_atom": 0.89, "mean_states_per_eV_per_atom_in_ranges_from_the_fermi_level": {"−1.5 to 0 eV": 0.79, "−0.3 to 0 eV": 1.08, "0 to 0.3 eV": 0.84, "0 to 1.5 eV": 0.99}, "shares_at_the_fermi_level_percent": {"Sc 3d": 56, "Hf 5d": 17, "Ag 4d": 2, "the rest": 24}, "states_at_the_fermi_level_per_eV_per_atom_of_its_element": {"Sc 3d": 1.0, "Hf 5d": 1.23, "Ag 4d": 0.057}}, "structure": {"cell": {"a": 3.295, "c": 15.287}, "sites": [["Sc", "2g", 0, 0, 0.1416], ["Sc", "2g", 0, 0, 0.3819], ["Hf", "1c", 0.5, 0.5, 0], ["Ag", "1d", 0.5, 0.5, 0.5], ["Ag", "2h", 0.5, 0.5, 0.2635]], "relaxed_in": "r²SCAN", "starting_structure": "a calculated one from the Alexandria database"}, "ground_state": {"method": "r²SCAN", "program": "our DFT code", "energy_above_hull_meV_per_atom": 36, "magnetic_order": "none"}, "notes_on_the_results": {"notes": ["Within 1.5 eV of the Fermi level the density of states, per eV and atom and averaged over about 0.1 eV, is highest (1.73) at +0.55 eV. It stays above half of that from +0.18 to +1.08 eV. Within 1.5 eV of the Fermi level it is lowest (0.52) at −1.15 eV."]}, "run_times": {"this_property": ["Our DFT code, r²SCAN single point with density of states (8 atoms, 363 k-points, 2,000-point k-mesh for the density of states): 16 s on 16 vCPUs (AMD EPYC)."]}}